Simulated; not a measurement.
{"material": "Al0.67Sc0.33N with Ga on 16.7% of the cation sites, as a (0001) film at -3% biaxial strain", "series": ["Al0.67Sc0.33N with 8 X on cation sites, in a cell of 48 formula units, as a film at -3% strain: the element X changes", "Al0.67Sc0.33N with n Ga on cation sites, in a cell of 48 formula units, as a film at -3% strain: the number n changes", "Al0.67Sc0.33N with 8 Ga on cation sites, in a cell of 48 formula units, as a film: the strain changes"], "method": "Plane-wave PAW DFT in our DFT code, with static nuclei, in a neutral periodic cell of 48 formula units, Al24Sc16Ga8N48. Structures were searched with the learned potential PET-MAD, which also proposed the steps, and relaxed on r²SCAN+rVV10's forces at the k-point (¼, ¼, ¼). Values in r²SCAN, PBEsol and LDA are each relaxed again in that functional, on its own lattice, and HSE06's are single points on the r²SCAN+rVV10 structures. Energies, gaps and charges are taken on four k-points that include Γ, after a search for lower electronic states, which also tries spin in the main method, and in the others if the gap is narrow. A gap is between the last filled and the first empty level there, a defect's included. The smooth cutoff is centred at 570 eV, or 510 eV in HSE06. The film is a bulk cell with no surfaces, whose plane is held at this strain from the same composition's stress-free wurtzite phase (positive is tensile). Its height is free. The cations are in one fixed quasi-random arrangement. Coordinations are Hoppe's effective ones, with their weighted bond lengths. The dopants' and vacancies' sites aren't searched again in the reversed state, so it can differ in energy. Uniform reversal is a climbing elastic band on which the columns of atoms along c are held in step. The atoms are otherwise free. A barrier is its top over the starting state. That top wasn't tested for a second unstable direction, so a lower way may lie beside it. The polarisation is half the charge that a reversal moves along c, by Berry phases. Those phases, and the images' and the reversed state's energies, are at (¼, ¼, ¼). The steepest slope is the field along c at which the band's own path would run downhill throughout. Nothing is relaxed in a field, so it only estimates the intrinsic coercive field. Real films switch by nuclei and moving walls, at lower fields. The free path holds no atoms, and its barrier depends on the cell's size. It was searched with PET-MAD, on which its way between the saddles rests. The other methods have only the saddle that is highest in the main one.", "known_errors": ["The checks against measurements give mean differences, for r²SCAN+rVV10 unless another method is named. Our marks were set beforehand. A value's is in brackets, and changes between compositions or stresses have to be within 50% of their size, with 80% going the right way.", "The polarisation, against the remanent one of AlScN, AlBN, AlYN, AlGdN, GaScN and ZnMgO films: 7% off on 15 values (mark 10%); the changes are 37% off; 6 of 6 go the right way. This met our marks.", "The steepest slope of a uniform reversal's energy against its polarisation, in stress-free cells, against alloy films' coercive fields: 4.0 times as large on 9 values (mark 50%). This missed our marks. In clamped AlScN it's 6 times. Films switch by nuclei and moving walls.", "That slope's relative changes, against those of coercive fields: the changes are 39% off; 12 of 14 go the right way. This met our marks.", "Barriers have no measured values. Other dopants weren't checked, nor the effects of vacancies.", "VASP's r²SCAN+rVV10 differs by 1% on 6 barriers (of 228 meV per formula unit on average).", "In undoped crystals, on 24 barriers (of 409 meV per formula unit on average), the differences from the RPA are 3% for r²SCAN+rVV10, 4% for r²SCAN, 8% for PBEsol, 4% for LDA and 2% for HSE06.", "The free path is searched twice, the second time harder, and the lower sound one is kept. ", "Our DFT code warns that the Berry phases' mesh is coarse, but 2×2×4 k-points changed 7 polarisations by 0.2% at most.", "Another quasi-random arrangement of the dopants changed 12 uniform barriers by 4% on average, and 19 meV per formula unit at most."], "starting_state": {"r²SCAN+rVV10": {"a_A": 3.172, "c_A": 5.215, "c_over_a": 1.644, "mean_u": 0.378, "least_and_most_buckling_of_a_column_A": [0.47, 0.75], "volume_per_cation_site_A3": 22.72, "by_element": {"Al": {"coordination": 4.0, "bond_A": 1.884, "bader_charge_e": 2.5}, "Sc": {"coordination": 4.0, "bond_A": 2.05, "bader_charge_e": 1.87}, "Ga": {"coordination": 4.0, "bond_A": 1.942, "bader_charge_e": 1.64}, "N": {"coordination": 3.8, "bond_A": 1.933, "bader_charge_e": -2.14}}, "mean_stress_in_the_plane_GPa": -10.1}, "gap_eV": {"r²SCAN+rVV10": 3.9, "HSE06": 4.79}}, "uniform_reversal": {"by the layered hexagonal structure": {"motion": "Each buckled layer flattens, and buckles the other way.", "barrier_meV_per_formula_unit": {"r²SCAN+rVV10": 494.8, "r²SCAN": 497.4, "PBEsol": 455.6, "LDA": 461.3, "HSE06": 491.8}, "polarisation_uC_per_cm2": {"r²SCAN+rVV10": 130.3, "r²SCAN": 130.2, "PBEsol": 129.9, "LDA": 131.7}, "steepest_slope_as_a_field_there_and_back_MV_per_cm": {"r²SCAN+rVV10": [37.0, 37.6], "r²SCAN": [37.7, 38.7], "PBEsol": [33.9, 34.4], "LDA": [34.8, 35.2]}, "reversed_state's_energy_meV_per_formula_unit": {"r²SCAN+rVV10": 1.3, "r²SCAN": 1.3, "PBEsol": 1.1, "LDA": 1.2}, "r²SCAN+rVV10": {"anions'_mean_travel_against_the_cations_A": 1.272, "effective_charge_of_an_anion_over_that_travel_e": -2.9, "images": {"charge_switched_uC_per_cm2": [0.0, 4.4, 13.8, 32.7, 60.7, 94.1, 131.5, 168.2, 201.6, 229.0, 247.4, 256.4, 260.6], "energy_meV_per_formula_unit": [0.0, 12.4, 54.1, 143.4, 288.2, 432.1, 494.4, 433.4, 287.9, 143.6, 55.5, 13.9, 1.3], "largest_force_left_eV_per_A": 0.07}}, "top": {"r²SCAN+rVV10": {"a_A": 3.172, "c_A": 4.812, "c_over_a": 1.517, "mean_u": 0.501, "least_and_most_buckling_of_a_column_A": [-0.01, 0.0], "volume_per_cation_site_A3": 20.96, "by_element": {"Al": {"coordination": 3.2, "bond_A": 1.782, "bader_charge_e": 2.51}, "Sc": {"coordination": 3.9, "bond_A": 1.993, "bader_charge_e": 1.85}, "Ga": {"coordination": 3.0, "bond_A": 1.807, "bader_charge_e": 1.67}, "N": {"coordination": 3.1, "bond_A": 1.833, "bader_charge_e": -2.15}}, "mean_stress_in_the_plane_GPa": -43.1}, "gap_eV": {"r²SCAN+rVV10": 2.3, "HSE06": 3.08}}}}, "lowest_free_path_found": {"search": "PET-MAD relaxed 10 paths, towards 1 reversed state. The one that was kept, by its r²SCAN+rVV10 top, began as the route by the layered hexagonal structure, taken by single columns. It has 23 high summits in PET-MAD, of which r²SCAN+rVV10 refined 1.", "barrier_meV_per_formula_unit": {"r²SCAN+rVV10": 80.2, "r²SCAN": 75.0, "PBEsol": 76.7, "LDA": 81.5, "HSE06": 73.0}, "r²SCAN+rVV10": {"barrier_eV_per_cell": 3.85, "barrier_over_the_lowest_uniform_one": 0.16, "columns_at_the_top": {"under a fifth of the way": 6, "on their way": 1, "over four fifths of the way": 17}}, "top": {"r²SCAN+rVV10": {"a_A": 3.172, "c_A": 5.345, "c_over_a": 1.685, "mean_u": 0.5605, "least_and_most_buckling_of_a_column_A": [-0.79, 0.79], "volume_per_cation_site_A3": 23.28, "by_element": {"Al": {"coordination": 3.9, "bond_A": 1.876, "bader_charge_e": 2.5}, "Sc": {"coordination": 3.9, "bond_A": 2.052, "bader_charge_e": 1.87}, "Ga": {"coordination": 4.0, "bond_A": 1.94, "bader_charge_e": 1.64}, "N": {"coordination": 3.8, "bond_A": 1.929, "bader_charge_e": -2.15}}, "mean_stress_in_the_plane_GPa": -9.7}, "gap_eV": {"r²SCAN+rVV10": 3.56, "HSE06": 4.33}}}, "changes": {"from": "Al0.67Sc0.33N with Ga on 16.7% of the cation sites, as a (0001) film at 0% biaxial strain", "the barrier to uniform reversal by the layered hexagonal structure, in meV per formula unit": {"r²SCAN+rVV10": 228.3, "r²SCAN": 220.6, "PBEsol": 225.1, "LDA": 234.8, "HSE06": 223.7, "methods_agree_on_the_sign": "yes"}, "the barrier on the lowest free path found, in meV per formula unit": {"r²SCAN+rVV10": 7.7, "r²SCAN": 4.9, "PBEsol": 8.2, "LDA": 10.8, "HSE06": 3.9, "methods_agree_on_the_sign": "yes"}, "the polarisation that reverses by the layered hexagonal structure, in μC/cm²": {"r²SCAN+rVV10": 17.6, "r²SCAN": 16.9, "PBEsol": 18.1, "LDA": 19.2, "methods_agree_on_the_sign": "yes"}}, "r²SCAN+rVV10_structure_at_the_top_by_the_layered_hexagonal_structure": {"cell_A": [[9.515, 0.0, 0.0], [0.0, 10.987, 0.0], [0.0, 0.0, 9.625]], "fractional_positions": {"Al": "0.0038 0.0199 0.9683; 0.1610 0.2499 0.9645; 0.0003 0.1610 0.2397; 0.9937 0.0036 0.4696; 0.9890 0.1692 0.6973; 0.1652 0.9285 0.2325; 0.9870 0.4979 0.4683; 0.9940 0.6686 0.7215; 0.1618 0.9224 0.7078; 0.3334 0.1650 0.2146; 0.4995 0.4038 0.2288; 0.5075 0.2471 0.4802; 0.3328 0.4970 0.9682; 0.5009 0.7359 0.9644; 0.5044 0.9200 0.2262; 0.5089 0.7473 0.4742; 0.5093 0.9138 0.7109; 0.8357 0.2454 0.9928; 0.6634 0.1609 0.2081; 0.8251 0.2470 0.4474; 0.6737 0.1618 0.7347; 0.8376 0.9277 0.2033; 0.6726 0.4981 0.4637; 0.8408 0.9244 0.7336", "Sc": "0.1629 0.4093 0.2216; 0.9996 0.4936 0.9638; 0.1670 0.7589 0.9687; 0.1553 0.7522 0.4685; 0.3359 0.9958 0.9694; 0.4991 0.2545 0.9673; 0.3424 0.0030 0.4688; 0.3267 0.1670 0.7218; 0.5119 0.4187 0.7148; 0.3350 0.6649 0.2222; 0.3339 0.4914 0.4714; 0.3319 0.6710 0.7164; 0.6644 0.9954 0.9675; 0.8300 0.4130 0.2213; 0.8332 0.7559 0.9666; 0.6694 0.6674 0.2233", "Ga": "0.1602 0.2497 0.4729; 0.1569 0.4164 0.7141; 0.9997 0.6793 0.2119; 0.6755 0.0000 0.4709; 0.8361 0.4089 0.7176; 0.6668 0.4975 0.9762; 0.8295 0.7535 0.4691; 0.6806 0.6711 0.7177", "N": "0.9986 0.0023 0.2293; 0.1657 0.2299 0.2194; 0.9901 0.1671 0.4691; 0.1446 0.4148 0.4525; 0.0024 0.0079 0.7097; 0.1444 0.2536 0.7195; 0.9980 0.1780 0.9691; 0.1811 0.4089 0.9853; 0.9965 0.5171 0.2069; 0.1618 0.7652 0.2238; 0.9823 0.6563 0.4947; 0.1572 0.9303 0.4592; 0.9950 0.5020 0.7275; 0.1515 0.7612 0.7138; 0.0025 0.6657 0.9402; 0.1529 0.9320 0.9823; 0.3399 0.0018 0.2250; 0.4978 0.2429 0.2120; 0.3364 0.1828 0.4842; 0.5181 0.4066 0.4868; 0.3362 0.9841 0.7150; 0.5143 0.2405 0.7349; 0.3199 0.1704 0.9533; 0.4975 0.4298 0.9567; 0.3445 0.4872 0.2382; 0.4996 0.7628 0.2313; 0.3414 0.6726 0.4711; 0.5177 0.9091 0.4814; 0.3229 0.4931 0.7027; 0.5155 0.7506 0.7081; 0.3395 0.6567 0.9677; 0.4995 0.8925 0.9569; 0.6671 0.9973 0.2085; 0.8327 0.2319 0.2285; 0.6638 0.1637 0.4568; 0.8327 0.4098 0.4542; 0.6713 0.9999 0.7309; 0.8277 0.2458 0.7123; 0.6762 0.1696 0.9866; 0.8210 0.4046 0.9856; 0.6509 0.4901 0.2424; 0.8414 0.7677 0.2041; 0.6691 0.6633 0.4547; 0.8383 0.9173 0.4772; 0.6880 0.5094 0.6983; 0.8378 0.7617 0.7328; 0.6603 0.6595 0.9865; 0.8519 0.9328 0.9610"}}, "run_times": ["one route's r²SCAN+rVV10 relaxations and elastic bands in our DFT code, with starts and steps from PET-MAD (96 atoms): 1,510 s on 8 vCPUs (Intel Xeon).", "a search for paths with PET-MAD, and its r²SCAN+rVV10 saddles in our DFT code, 2 runs (96 atoms): 1,771 to 7,510 s each on 16 vCPUs (AMD EPYC, Intel Xeon).", "r²SCAN+rVV10 single points in our DFT code, with a search for lower electronic states and Bader charges (96 atoms): 461 s on 8 vCPUs (AMD EPYC).", "the phases, bands and saddle relaxed again in r²SCAN, in our DFT code, with steps from PET-MAD (96 atoms): 1,070 s on 8 vCPUs (Intel Xeon).", "r²SCAN single points in our DFT code, with a search for lower electronic states (96 atoms): 312 s on 8 vCPUs (Intel Xeon).", "the phases, bands and saddle relaxed again in PBEsol, in our DFT code, with steps from PET-MAD (96 atoms): 626 s on 8 vCPUs (Intel Xeon).", "PBEsol single points in our DFT code, with a search for lower electronic states (96 atoms): 54 s on 8 vCPUs (AMD EPYC).", "the phases, bands and saddle relaxed again in LDA, in our DFT code, with steps from PET-MAD (96 atoms): 754 s on 8 vCPUs (Intel Xeon).", "LDA single points in our DFT code, with a search for lower electronic states (96 atoms): 142 s on 8 vCPUs (Intel Xeon).", "HSE06 single points in our DFT code, with a search for lower electronic states (96 atoms): 27 s on one H100.", "r²SCAN+rVV10 single points in our DFT code, with a search for lower electronic states and Berry phases (96 atoms): 848 s on 8 vCPUs (Intel Xeon).", "r²SCAN single points in our DFT code, with a search for lower electronic states and Berry phases (96 atoms): 979 s on 8 vCPUs (Intel Xeon).", "PBEsol single points in our DFT code, with a search for lower electronic states and Berry phases (96 atoms): 161 s on 8 vCPUs (Intel Xeon).", "LDA single points in our DFT code, with a search for lower electronic states and Berry phases (96 atoms): 246 s on 8 vCPUs (Intel Xeon)."]}